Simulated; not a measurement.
{"property": "core-level binding energies and their shifts (XPS)", "surface": "Si(100)-(2×1), with one F on each dimer atom", "species": "N2H4 (hydrazine), adsorbed whole. 1 of its N is bonded to 1 Si of the surface. It donates 1 hydrogen bond.", "structure_from": "r²SCAN+rVV10 in our DFT code relaxed it, after a search with a learned potential. It's the lowest structure found in which the adsorbate stays whole, and its reactions, which may lead lower, weren't searched for. In that functional it lies at -0.82 eV from the clean slab and the free adsorbate.", "series": ["Core levels after adsorption of N2H4 on Si(100), changing how the surface is ended"], "slab": "The slab was cut from the bulk crystal, with 7 atomic layers and an H-capped back. The lowest 2 layers and their H are held. Here its cell has 56 Si, 20 H, 8 F and 2 N in all, on 1.18 nm², which makes 0.85 of the added species per nm².", "definition": "A binding energy is the energy that takes one electron out of that atom's core shell, with the other electrons relaxed and the nuclei held, as in the main line of an X-ray photoelectron spectrum (XPS). It counts from the clean face's vacuum level, with the substrate's own lines held where they are on the clean face, as spectra are aligned in practice. A measured spectrum counts from the sample's Fermi level, and so lies several eV lower, so it's the distances between the lines here, the substrate's included, that compare with one. A shift is this line less the other, so that a positive one is a higher binding energy. Its initial-state part is the change in the depth of the shell's Kohn–Sham level without a hole, and its final-state part is the rest, which is negative where the hole is better screened. Satellites, multiplets and vibrations are left out.", "method": "Plane-wave PAW DFT in VASP 6.6.1, in r²SCAN, HSE06 and PBEsol, all on that one structure, with a cutoff of 450 eV, real-space projectors, Gaussian smearing of 0.05 eV, a shifted 2×2 mesh, and the Coulomb kernel cut off across the vacuum. The PAW files are Si_GW, H, F and N_GW. Each energy is the difference of two self-consistent total energies, with and without the hole (ΔSCF). The hole is spherical and has no spin, and the rest of the core is frozen. The runs have no spin. The electron leaves the slab. Our own classical correction turns the thin slab, with a hole in every cell, into a thick solid with one hole. It treats the hole as a charge in a layered dielectric (after Komsa and Pasquarello, Phys. Rev. Lett. 110, 095505, 2013), whose permittivity is the slab's own answer to a field in r²SCAN. With a hole the bands' fillings are held, with few or no empty bands, so VASP's warnings of too few bands and of their order are expected. The energy is minimised until a step gains under 3 meV, or for at most 16 steps (twice, if those still gain over 30), in PBEsol from the ground state's orbitals, and then in each other functional from the last one's. That aims at the state which grows out of the ground state, though where the hole pulls an empty level down, electrons can drift into it. HSE06 took one point of that mesh, plus r²SCAN's change from there to the whole mesh. Charges are Bader's, from critic2, and count the hole's own. They're only a rough guide to a shift, since a hole makes its atom's basin swell, and the border between two atoms of one element moves easily. So a species' gain of Bader electrons overstates what the hole draws from the slab, most of all where its atom is bonded to the surface. A bond here is a distance within about 0.4 Å of the sum of two covalent radii.", "scale": "The calculation gives only differences, so each functional is made to match one measured line of each element, which no shift depends on: N 1s at 405.52 eV in NH3 gas (as given by Jana and Herbert, 2023); Si 2p3/2 at 107.1 eV in SiH4 gas (our estimate from the 107.3 eV that Ozaki et al., 2016 give for Si 2p, which we take for the doublet's centre).", "known_errors": "Our lab check was on bare and ended faces of Si, Ge, diamond and SiC, small organic molecules on Si and Ge, and bare III–V faces. r²SCAN missed 31 measured shifts between two lines of one element in one sample by 0.12 eV on average, or 25% of their mean size (HSE06 by 0.12 eV and PBEsol by 0.14 eV), and by 0.6 at most, and had the right sign in 24 of the 25 of 0.2 eV or more. It missed 6 distances between lines of unlike elements by 0.17 eV on average, or 0.06% (HSE06 by 0.16 eV and PBEsol by 0.24 eV), and by 0.3 at most. In a change of those from one species or surface to another it missed by 0.23 eV, or 25% of the changes' mean size. That met our own marks. On the molecules by which we chose the PAW files, r²SCAN's shifts differed on average from those of all-electron PySCF, whose whole core relaxes, by 0.04 eV for N (1%; 8 molecules; 0.02 eV in the final-state part alone) and 0.18 eV for Si (7%; 6 molecules; 0.11 eV in the final-state part alone). In tests on a few insulators and semiconductors, a line moved by 0.03 eV on average and 0.16 at most with the holes twice as far apart, at the same coverage (21 holes, in PBEsol); by 0.03 eV on average and 0.10 at most with a thicker slab (9 holes, in PBEsol); by 0.01 eV on average and 0.08 at most with a finer k-mesh (15 holes, in PBEsol); by 0.03 eV on average and 0.13 at most with a cutoff of 600 eV and exact projectors (9 holes, in r²SCAN). No shift of a surface species from a free molecule was checked against measurements, and such a one also has the error of the face's vacuum level. The lines are for this coverage, and include the field of the species in the other cells. In three PBEsol tests outside metals, a quarter of the coverage moved a line by 0.14 to 0.37 eV, or 14 to 27% of the species' change to the vacuum level. A line also depends on its structure: bonds 0.02 Å shorter moved one molecule's Hf 4f by 0.22 eV.", "substrate": {"about": "Its own lines are of a hole on one atom near the clean slab's middle, which is only 6 Å under its outermost atoms, moved by their initial-state shifts to the mean of that element's atoms there.", "binding_energy_eV": {"Si 2p3/2": {"r²SCAN": 105.54, "HSE06": 105.72, "PBEsol": 105.63}}, "standard_deviation_of_those_atoms'_levels_in_r²SCAN_eV": {"Si": 0.11}, "electronic_permittivity_in_the_slab's_middle_in_r²SCAN": 11.2, "change_of_the_vacuum_level_from_the_clean_face's_in_r²SCAN_eV": -0.72}, "lines": [{"line": "N 1s", "atom": "N1", "which_is": "N in N2H4, bonded to 2 H and N, and to Si of the surface", "atoms_like_it_with_itself": 1, "bond_lengths_ang": {"H": [1.02, 1.02], "N": [1.44], "surface Si": [2.09]}, "height_over_the_clean_face's_outermost_heavy_atom_ang": -0.6, "binding_energy_eV": {"r²SCAN": 407.23, "HSE06": 407.31, "PBEsol": 407.12}, "shifts": [{"from": "free N2H4's N bonded to 2 H and N", "eV": {"r²SCAN": 1.27, "HSE06": 1.31, "PBEsol": 1.12}, "initial-state_part_in_r²SCAN_eV": 4.02, "final-state_part_in_r²SCAN_eV": -2.75}], "in_r²SCAN": {"bader_charge_without_and_with_the_hole_e": [-0.91, -1.03], "species'_gain_of_bader_electrons_with_the_hole": 0.24, "correction_for_the_hole's_images_already_included_eV": 2.5}}, {"line": "N 1s", "atom": "N2", "which_is": "N in N2H4, bonded to 2 H and N", "atoms_like_it_with_itself": 1, "bond_lengths_ang": {"H": [1.02, 1.02], "N": [1.44]}, "hydrogen_bonds": ["donated to F, 2.17 Å from the H"], "height_over_the_clean_face's_outermost_heavy_atom_ang": -0.2, "binding_energy_eV": {"r²SCAN": 406.4, "HSE06": 406.48, "PBEsol": 406.3}, "shifts": [{"from": "free N2H4's N bonded to 2 H and N", "eV": {"r²SCAN": 0.44, "HSE06": 0.49, "PBEsol": 0.29}, "initial-state_part_in_r²SCAN_eV": 2.73, "final-state_part_in_r²SCAN_eV": -2.29}], "in_r²SCAN": {"bader_charge_without_and_with_the_hole_e": [-0.76, -0.9], "species'_gain_of_bader_electrons_with_the_hole": 0.22, "correction_for_the_hole's_images_already_included_eV": 2.59}}, {"line": "Si 2p3/2", "atom": "Si3", "which_is": "surface Si bonded to F and 3 Si, and to N of the species", "atoms_like_it_with_itself": 1, "bond_lengths_ang": {"F": [1.64], "Si": [2.37, 2.39, 2.49], "species N": [2.09]}, "height_over_the_clean_face's_outermost_heavy_atom_ang": -1.3, "binding_energy_eV": {"r²SCAN": 106.9, "HSE06": 107.09, "PBEsol": 106.86}, "shifts": [{"from": "the substrate's own line", "eV": {"r²SCAN": 1.35, "HSE06": 1.37, "PBEsol": 1.22}, "initial-state_part_in_r²SCAN_eV": 0.95, "final-state_part_in_r²SCAN_eV": 0.4}], "in_r²SCAN": {"bader_charge_without_and_with_the_hole_e": [1.29, 0.12], "correction_for_the_hole's_images_already_included_eV": 2.32}}], "agreement_of_the_functionals": {"shifts_whose_sign_they_agree_on": 3, "shifts_whose_sign_they_disagree_on": 0, "their_mean_span": "0.18 eV, or 18% of the shifts' mean size"}, "clean_face's_top_atoms'_binding_energies_in_r²SCAN_eV": ["Si bonded to F and 3 Si, 1.5 Å deep: 106.64", "Si bonded to 4 Si, 2.7 Å deep: 105.44"], "structure": {"about": "In Å, with z along the outward normal. The atoms with lines are numbered, and the rest of the species and the slab's nearest atoms follow.", "cell_ang": [[10.872, 0.0, 0.0], [0.0, 10.872, 0.0], [0.0, 0.0, 21.0]], "atoms": ["N1 0.00 0.00 0.00", "N2 -0.70 -1.17 0.46", "Si3 -1.35 1.43 -0.70", "H 0.61 0.40 0.72", "H 0.60 -0.29 -0.77", "H -1.45 -0.85 1.06", "H -0.07 -1.74 1.01", "F -1.64 1.51 0.92", "F 2.06 -1.88 0.63", "Si -2.32 -0.25 -2.06", "Si 0.36 2.44 -2.03", "F -3.74 -1.54 0.64", "Si -3.07 3.22 -0.88", "Si 2.40 -2.24 -0.92", "F -0.75 -4.48 0.64", "Si 3.25 -0.38 -2.10", "Si 0.52 -3.10 -2.07", "Si 1.80 1.04 -3.33", "Si -0.91 -1.67 -3.33", "Si -4.12 -1.18 -0.88", "F -3.54 3.68 0.59"]}, "run_times": ["the ground state of a slab in VASP, in PBEsol and then r²SCAN, with its answer to a field (86 atoms): 481 s on 16 vCPUs (AMD EPYC).", "the ground state of a slab in VASP, in PBEsol and then r²SCAN and then HSE06 (86 atoms): 527 s on 16 vCPUs (AMD EPYC).", "a core hole of a slab in VASP, in PBEsol and then r²SCAN, 3 runs (86 atoms): 264 to 273 s each on 16 vCPUs (AMD EPYC, Intel Xeon).", "a core hole of a slab in VASP, in PBEsol and then r²SCAN and then HSE06, 3 runs (86 atoms): 362 to 413 s each on 16 vCPUs (AMD EPYC, Intel Xeon)."]}